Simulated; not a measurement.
{"formula": "MoMnRhGe", "space_group": "F-43m", "property": "Bader charges", "method": {"name": "r²SCAN, with Bader's analysis of the density", "program": "our DFT code", "known_error": "In our tests on over 100 crystals, our DFT code's and VASP's mean charges of an element differed by 0.01 e in the median, and by about 0.3 e at most, in perchlorates, where our DFT code's match a calculation with all the electrons."}, "notes": ["A Bader charge is not an oxidation state: in a salt it's usually smaller, and in an alloy it also counts how the atoms share the space.", "Our own script averages the atoms' charges, and gives any maximum of the density on a bond between two like atoms of a non-metal or metalloid to those atoms.", "Electrons between the atoms, as in an electride, count as an atom's unless the density has a maximum there.", "The remaining notes are on the crystal's structure and ground state.", "r²SCAN can give a metal moments that are too large, or that the real one lacks, and can choose the wrong order."], "values": {"mean_charges_e": {"Mo": 0.27, "Mn": 0.58, "Rh": -0.78, "Ge": -0.08}, "mean_basin_volumes_Å3": {"Mo": 15.1, "Mn": 10.5, "Rh": 16.6, "Ge": 13.9}}, "structure": {"cell": {"a": 6.075}, "sites": [["Mo", "4a", 0, 0, 0], ["Mn", "4c", 0.25, 0.25, 0.25], ["Rh", "4b", 0.5, 0.5, 0.5], ["Ge", "4d", 0.75, 0.75, 0.75]], "relaxed_in": "r²SCAN", "starting_structure": "a calculated one from the Alexandria database"}, "ground_state": {"method": "r²SCAN", "program": "our DFT code", "energy_above_hull_meV_per_atom": 110, "magnetic_order": "ferrimagnetic"}, "run_times": {"this_property": ["Our DFT code, r²SCAN single point with Bader charges (4 atoms, 16×16×16 k-mesh, spin-polarised): 48 s on 4 vCPUs (AMD EPYC)."]}}